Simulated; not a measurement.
{"formula": "KPF6", "space_group": "R-3", "property": "phonon spectrum", "method": {"name": "harmonic phonons by finite displacements in r²SCAN", "program": "The DFT code for the forces and phonopy 4.13 for the interpolation, with our own scripts for the force constants and sums", "known_error": "In our tests of r²SCAN on insulators without moments, the highest optical frequency at Γ, without any longitudinal shift, was typically 1.3% from the measured one (91 crystals) and the entropy at 298 K 1.2% (62), with nine in ten within about 6 and 4%, but one soft polar mode was 30% too low."}, "notes": ["The force constants are from frozen waves at 8 distinct wavevectors, on a superlattice that is at least 14 Å across.", "The LO–TO splitting is from Born charges and ε∞ found by perturbation theory with r²SCAN.", "The optical frequencies at Γ are without the shift of the longitudinal modes.", "The sums over the modes are given whether or not the crystal survives to each temperature, and leave out anharmonicity and thermal expansion.", "An instability between the calculated wavevectors could be missed, as could a weak one to a uniform strain.", "The Debye temperature is that of a Debye spectrum with the same mean frequency, and can lie far from the usual one, which rests on the sound waves.", "The dispersion's lines are in the reciprocal axes of the conventional cell, and run from Γ up to the wave that doubles the primitive cell. A point with * is interpolated, which is least sure for the lowest branches, and can make a real mode imaginary. At ζ = 0 the longitudinal modes have their shift for that direction.", "Wavevectors q are in the reciprocal axes of the conventional cell. After ≡ comes the shortest equivalent one.", "The remaining notes are on the crystal's structure and ground state.", "The gap of a halide in r²SCAN is typically 25 to 35% too narrow, by our tests."], "structure": {"cell": {"a": 7.142, "c": 7.031}, "sites": [["K", "3a", 0, 0, 0], ["P", "3b", 0, 0, 0.5], ["F", "18f", 0.0707, 0.2092, 0.6337]], "relaxed_in": "r²SCAN", "starting_structure": "a calculated one from the Materials Project"}, "values": {"has_imaginary_modes": false, "highest_frequency_cm-1": 910, "optical_frequencies_at_gamma_cm-1": [57, 91, 91, 97, 97, 132, 313, 316, 316, 467, 468, 468, 539, 539, 554, 554, 557, 730, 805, 805, 806], "highest_longitudinal_frequency_at_gamma_cm-1": 910, "frequencies_at_zone_boundary_cm-1": {"q = (0, 1/2, 1)": [45, 61, 70, 86, 88, 91, 100, 114, 134, 302, 312, 317, 458, 466, 471, 539, 550, 551, 562, 576, 728, 790, 841, 865], "q = (1/2, 0, 1/2)": [47, 62, 66, 70, 81, 98, 102, 108, 148, 307, 314, 318, 462, 468, 469, 538, 545, 551, 559, 564, 729, 796, 805, 910], "q = (0, 0, 3/2) ≡ (0, 1, 1/2)": [65, 65, 78, 102, 102, 103, 103, 114, 127, 297, 313, 313, 459, 459, 471, 546, 546, 564, 575, 575, 728, 821, 821, 831]}, "dispersion_cm-1": {"(ζ, 0, 0)": {"ζ = 0": [0, 0, 0, 57, 91, 91, 97, 132, 141, 313, 316, 316, 467, 468, 468, 539, 550, 554, 554, 557, 730, 805, 806, 905], "ζ = 3/8*": [31, 44, 65, 77, 81, 82, 102, 125, 133, 309, 315, 316, 464, 467, 469, 538, 548, 556, 558, 562, 730, 802, 817, 891], "ζ = 3/4": [51, 60, 68, 84, 94, 97, 103, 108, 134, 303, 313, 315, 460, 464, 471, 540, 548, 558, 562, 566, 728, 809, 835, 860], "ζ = 9/8*": [53, 58, 63, 91, 95, 101, 102, 106, 134, 302, 313, 315, 460, 463, 471, 542, 546, 559, 563, 566, 728, 816, 842, 848], "ζ = 3/2": [45, 61, 70, 86, 88, 91, 100, 114, 134, 302, 312, 317, 458, 466, 471, 539, 550, 551, 562, 576, 728, 790, 841, 865]}, "(ζ, ζ, 0)": {"ζ = 0": [0, 0, 0, 57, 91, 91, 97, 132, 141, 313, 316, 316, 467, 468, 468, 539, 550, 554, 554, 557, 730, 805, 806, 905], "ζ = 1/6*": [22, 35, 53, 71, 81, 89, 99, 131, 133, 310, 315, 316, 465, 468, 468, 539, 548, 553, 557, 561, 730, 801, 815, 897], "ζ = 1/4": [31, 48, 72, 75, 83, 89, 99, 121, 133, 307, 314, 316, 463, 467, 469, 539, 548, 553, 559, 566, 729, 797, 823, 887], "ζ = 1/3*": [37, 58, 68, 82, 89, 95, 100, 111, 134, 305, 313, 317, 461, 467, 470, 539, 549, 553, 560, 570, 729, 794, 832, 877], "ζ = 1/2": [45, 61, 70, 86, 88, 91, 100, 114, 134, 302, 312, 317, 458, 466, 471, 539, 550, 551, 562, 576, 728, 790, 841, 865]}, "(0, 0, ζ)": {"ζ = 0": [0, 0, 0, 57, 91, 91, 97, 97, 177, 313, 316, 316, 467, 468, 468, 539, 539, 554, 554, 568, 730, 805, 805, 910], "ζ = 3/8*": [28, 28, 64, 68, 88, 88, 101, 101, 157, 311, 316, 316, 466, 466, 468, 539, 539, 553, 553, 567, 730, 814, 814, 898], "ζ = 3/4*": [49, 49, 74, 90, 92, 92, 103, 103, 133, 306, 315, 315, 463, 463, 470, 541, 541, 556, 556, 564, 729, 829, 829, 868], "ζ = 9/8*": [56, 62, 62, 99, 99, 102, 102, 107, 133, 300, 314, 314, 460, 460, 472, 545, 545, 563, 566, 566, 728, 827, 827, 840], "ζ = 3/2": [65, 65, 78, 102, 102, 103, 103, 114, 127, 297, 313, 313, 459, 459, 471, 546, 546, 564, 575, 575, 728, 821, 821, 831]}}, "density_of_states": {"bin_width_cm-1": 50, "percent_of_modes": [3, 22, 12, 0, 0, 0, 12, 0, 0, 12, 8, 13, 0, 0, 4, 1, 7, 3, 1]}, "mean_frequency_cm-1": 380, "mean_frequency_by_element_cm-1": {"K": 107, "P": 623, "F": 385}, "debye_temperature_of_the_mean_frequency_K": 729, "widest_gap_cm-1": 151, "branch_groups": [{"branches": 9, "range_cm-1": [0, 177], "kinetic_energy_percent": {"F": 60, "K": 33}}, {"branches": 3, "range_cm-1": [297, 318], "kinetic_energy_percent": {"F": 100}}, {"branches": 3, "range_cm-1": [458, 472], "kinetic_energy_percent": {"F": 100}}, {"branches": 5, "range_cm-1": [538, 577], "kinetic_energy_percent": {"F": 90, "P": 10}}, {"branches": 1, "range_cm-1": [728, 730], "kinetic_energy_percent": {"F": 100}}, {"branches": 3, "range_cm-1": [790, 910], "kinetic_energy_percent": {"P": 61, "F": 39}}], "zero_point_energy_meV_per_atom": 70.7, "vibrational_free_energy_meV_per_atom": {"50 K": 70, "100 K": 67, "200 K": 54, "298 K": 33, "600 K": -64, "1000 K": -246}, "vibrational_entropy_J_per_K_mol_atoms": {"50 K": 3.5, "100 K": 8.6, "200 K": 16.7, "298 K": 23.2, "600 K": 37.7, "1000 K": 49.6}, "isochoric_heat_capacity_J_per_K_mol_atoms": {"50 K": 5.7, "100 K": 9.2, "200 K": 14.5, "298 K": 18.2, "600 K": 22.7, "1000 K": 24.1}, "isochoric_specific_heat_at_298_K_J_per_g_K": 0.79, "mean_on_site_force_constant_N_per_m": {"K": 30, "P": 880, "F": 230}, "rms_displacement_along_one_axis_at_298_K_Å": {"K": 0.158, "P": 0.126, "F": 0.167}, "rms_displacement_along_one_axis_at_0_K_Å": {"K": 0.067, "P": 0.049, "F": 0.071}, "rms_displacement_by_axis_at_298_K_Å": {"K": {"c": 0.145, "perpendicular to c": 0.164}, "P": {"c": 0.133, "perpendicular to c": 0.122}, "F": {"c": 0.177, "perpendicular to c": 0.161}}}, "ground_state": {"method": "r²SCAN", "program": "dft", "energy_above_hull_meV_per_atom": 0, "magnetic_order": "none"}, "notes_on_the_results": {"notes": ["The zone's boundary is listed only where a wave doubles the cell. The softest mode there has 65% of its kinetic energy on F, 18% on K and 17% on P, and moves the atoms mostly along c."]}, "run_times": {"this_property": ["r²SCAN single point, 43 runs: from 7 s (8 atoms, 128 k-points) to 32 s (16 atoms, 64 k-points) on 4 vCPUs (AMD EPYC), summing to 16 min.", "r²SCAN single point, 48 runs (32 atoms, 32 k-points): 9 to 17 s each on 16 vCPUs (AMD EPYC), summing to 11 min.", "r²SCAN DFPT permittivity and Born charges with their ground state (8 atoms, 100 k-points, further k-points of its own for the field's response): 9 s on 16 vCPUs (AMD EPYC).", "phonopy, phonon spectrum and thermal properties from given force constants (8 atoms): 2 s on 4 vCPUs (Intel Xeon).", "phonopy, phonon density of states from given force constants (8 atoms): 2 s on 4 vCPUs (Intel Xeon).", "phonopy, phonon dispersion from given force constants (8 atoms): 1 s on 4 vCPUs (Intel Xeon).", "Together these used 4.0 vCPU-hours."]}}